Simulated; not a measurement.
{"series": "Loss of Cl from SnClₙMe₄₋ₙ as a radical, in the gas", "what_changes": "the number of Cl ligands, n", "about": "These values are gathered from the members' own records, and the series may have further members that aren't given here. A pair of members is compared in the methods that have both. The methods disagree on it if two put it in opposite orders, each by more than any stated margin, and it's otherwise too close to tell if one is within that margin. Signs are counted likewise. A percentage is null where the mean size is within the margin. Agreement between methods doesn't show that they're right.", "quantities": [{"quantity": "the reaction's enthalpy at 298 K, in kJ/mol", "methods_and_checks": ["Single points, in Gaussian bases, on PBE0-D3(BJ) structures, with shared vibrational and spin–orbit terms. CCSD(T) is in a triple-zeta basis, with MP2's correction to quadruple zeta. A member may never have been made. The check that follows covers only the members that are marked as within it. On 36 measured main-group bond enthalpies (nearly all to H, halogens or alkyls, and none of them to Ga or In), ωB97M-V is off by a mean of 10 kJ/mol (3.1%), and passes the marks that were set beforehand."], "members": [{"member": "SnMe3Cl", "note": "It's within the check.", "ωB97M-V": 417.6, "PBE0-D3(BJ)": 412.3, "r²SCAN-D4": 411.3, "ωB97M(2)": 417.3, "CCSD(T)": 411.5}, {"member": "SnMe2Cl2", "note": "It's within the check.", "ωB97M-V": 396.3, "PBE0-D3(BJ)": 391.0, "r²SCAN-D4": 389.7, "ωB97M(2)": 397.6, "CCSD(T)": 391.8}, {"member": "SnMeCl3", "note": "It's within the check.", "ωB97M-V": 370.7, "PBE0-D3(BJ)": 364.1, "r²SCAN-D4": 362.0, "ωB97M(2)": 373.0, "CCSD(T)": 366.8}, {"member": "SnCl4", "note": "It's within the check.", "ωB97M-V": 348.8, "PBE0-D3(BJ)": 341.0, "r²SCAN-D4": 339.5, "ωB97M(2)": 352.1, "CCSD(T)": 346.0}], "agreement": {"margin": 4.0, "all methods": {"on_each_member's_sign": {"agree": 4, "disagree": 0}, "on_each_pair's_order": {"agree": 6, "disagree": 0}}, "PBE0-D3(BJ) against ωB97M-V": {"on_each_member's_sign": {"agree": 4, "disagree": 0}, "on_each_pair's_order": {"agree": 6, "disagree": 0}, "mean_difference": -6.25, "mean_absolute_difference_as_percent_of_the_mean_size": 1.6, "mean_absolute_difference_in_changes_between_members_as_percent_of_their_mean_size": 3.8}, "r²SCAN-D4 against ωB97M-V": {"on_each_member's_sign": {"agree": 4, "disagree": 0}, "on_each_pair's_order": {"agree": 6, "disagree": 0}, "mean_difference": -7.73, "mean_absolute_difference_as_percent_of_the_mean_size": 2.0, "mean_absolute_difference_in_changes_between_members_as_percent_of_their_mean_size": 4.8}, "ωB97M(2) against ωB97M-V": {"on_each_member's_sign": {"agree": 4, "disagree": 0}, "on_each_pair's_order": {"agree": 6, "disagree": 0}, "mean_difference": 1.65, "mean_absolute_difference_as_percent_of_the_mean_size": 0.5, "mean_absolute_difference_in_changes_between_members_as_percent_of_their_mean_size": 5.1}, "CCSD(T) against ωB97M-V": {"on_each_member's_sign": {"agree": 4, "disagree": 0}, "on_each_pair's_order": {"agree": 6, "disagree": 0}, "mean_difference": -4.33, "mean_absolute_difference_as_percent_of_the_mean_size": 1.1, "mean_absolute_difference_in_changes_between_members_as_percent_of_their_mean_size": 4.5}}}, {"quantity": "the length of the bond that breaks, in Å", "methods_and_checks": ["Relaxed in PBE0-D3(BJ), in the DFT code. On 33 measured gas-phase bond lengths, PBE0-D3(BJ) is off by a mean of 0.009 Å (0.5%), and passes the marks that were set beforehand."], "members": [{"member": "SnMe3Cl", "PBE0-D3(BJ)": 2.362}, {"member": "SnMe2Cl2", "PBE0-D3(BJ)": 2.337}, {"member": "SnMeCl3", "PBE0-D3(BJ)": 2.311}, {"member": "SnCl4", "PBE0-D3(BJ)": 2.29}]}]}